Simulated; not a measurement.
{"formula": "Ca2Ni4GaP3", "space_group": "P-4m2", "property": "orbital make-up of the electronic states", "method": {"name": "r²SCAN, with Löwdin's projections of the states", "program": "our DFT code", "known_error": "In our tests on 61 crystals, our DFT code and VASP agreed within 0.05 eV on a centre and 1 point on a share nine times in ten, but another choice of orbitals often changes a share by 10 to 60% of itself, and typically moves a centre by 0.1 eV, or by 0.3 for an early metal's d and 0.7 for a metal's p."}, "notes": ["Our DFT code projects the states on free atoms' orbitals, made orthogonal by Löwdin's method, and our own script averages over energy, so counts and shares are approximate.", "A shell's centre is the mean energy of the middle 80% of its filled states, over all its element's atoms, and its marks are the means around their 10% and 90% points. Its count includes its share of the bonds, so a formally empty shell has one too.", "Energies are from the Fermi level, and states are counted down to −12 eV, or −17 for Ga 4s, Ga 4p and P 3p. A shell may have gaps between its marks, so its centre is a mean and needn't be a level. Weight in a distant band can pull a mark far out, and the centre too.", "Densities of states are of both spins, and are converged to about 5%, except beside narrow peaks and in dips. Those at the Fermi level are averaged over about 0.1 eV, so beside a steep edge they take in its tail.", "The rest of the states lies in shells that aren't named, such as most elements' outer s, or in no orbital, as between the atoms. Most metals' empty p shells aren't projected on, so their neighbours' counts and shares take in part of that weight.", "The empty d shell of Ca is projected on for the shares, and not for the counts.", "The d shell of Ca is wide enough to take in part of the neighbours' states, so its weight at the Fermi level can be too high."], "values": {"filled_shells": {"Ni 3d": {"electrons_per_atom": 8.9, "centre_eV": -2.25, "lower_mark_eV": -4.2, "upper_mark_eV": -0.9}, "Ga 4s": {"electrons_per_atom": 1.3, "centre_eV": -6.92, "lower_mark_eV": -10.2, "upper_mark_eV": -2.3}, "Ga 4p": {"electrons_per_atom": 2.5, "centre_eV": null, "lower_mark_eV": null, "upper_mark_eV": -0.5}, "P 3p": {"electrons_per_atom": 4.1, "centre_eV": -4.34, "lower_mark_eV": -6.4, "upper_mark_eV": -1.0}}, "states_at_the_fermi_level_per_eV_per_atom": 0.57, "mean_states_per_eV_per_atom_in_ranges_from_the_fermi_level": {"−1.5 to 0 eV": 0.67, "−0.3 to 0 eV": 0.58, "0 to 0.3 eV": 0.47, "0 to 1.5 eV": 0.35}, "shares_at_the_fermi_level_percent": {"Ni 3d": 49, "P 3p": 23, "Ca 3d": 12, "Ga 4p": 6, "Ga 4s": 1, "the rest": 9}, "states_at_the_fermi_level_per_eV_per_atom_of_its_element": {"Ca 3d": 0.34, "Ni 3d": 0.7, "Ga 4s": 0.056, "Ga 4p": 0.36, "P 3p": 0.43}}, "structure": {"cell": {"a": 3.912, "c": 9.51}, "sites": [["Ca", "2g", 0, 0.5, 0.2448], ["Ni", "1a", 0, 0, 0], ["Ni", "1b", 0.5, 0.5, 0], ["Ni", "2g", 0, 0.5, 0.6345], ["Ga", "1c", 0.5, 0.5, 0.5], ["P", "1d", 0, 0, 0.5], ["P", "2g", 0, 0.5, 0.8719]], "relaxed_in": "r²SCAN", "starting_structure": "a calculated one from the Alexandria database"}, "ground_state": {"method": "r²SCAN", "program": "our DFT code", "energy_above_hull_meV_per_atom": 42, "magnetic_order": "none"}, "notes_on_the_results": {"notes": ["Part of Ga 4p lies far down, among the s bands, which pull its lower mark down to −10.4 eV, and can pull its centre too, which comes out at −3.82 eV, so neither is given as a value.", "Within 1.5 eV of the Fermi level the density of states, per eV and atom and averaged over about 0.1 eV, is highest (0.94) at the lower end of that range. Within 1.5 eV of the Fermi level it is lowest (0.21) at +1.40 eV."]}, "run_times": {"this_property": ["Our DFT code, r²SCAN single point with density of states, 2 runs (10 atoms, 324 k-points, 2,023-point k-mesh for the density of states): 25 to 28 s each on 16 vCPUs (AMD EPYC).", "Of these, the runs added for the analysis of the shells (methods run: r²SCAN) used 6.7 vCPU-minutes.", "Of these, the runs added for the analysis of the Fermi level (methods run: r²SCAN) used 7.5 vCPU-minutes.", "A calculation may also rest on runs that weren't added for it."]}}